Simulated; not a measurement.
{"property": "binding energies and charge levels of a defect pair", "host": "zinc-blende InP", "formula": "InP", "space_group": "F-43m", "defect": "Be on a site of In next to P on a site of In", "symbol": "Be_In–P_In", "method": "The defects' values and the gaps are calculated by DFT, and not measured. The main ones are the hybrid HSE06's, with r²SCAN's beside them where those were obtained. The program is the DFT code, a plane-wave PAW code, at 420 eV, with one mean-value k-point in each supercell. In every functional the cell is held at r²SCAN's lattice, and the host's sites and the distances between them are r²SCAN's. At each charge r²SCAN relaxed many starts in the small cell (sites, bonds made or broken, spins and random moves), and the best of those in the main cell. HSE06 then relaxed the best few at the charges that might be stable, with further starts where a carrier might settle on one atom. In the main cell the lowest states' energies add r²SCAN's change from that k-point to a 2×2×2 mesh. Charged cells have Kumagai and Oba's correction (Phys. Rev. B 89, 195205), by our own code, with the static permittivity. Band edges are the perfect crystal's in the same functional, a hybrid's from a coarse mesh plus r²SCAN's change to a fine one, and they aren't shifted to the measured gap. As a check of the size, r²SCAN's lowest structures were relaxed again in the large cell. There is no spin–orbit coupling, dispersion term or vibrational energy. Each run's spin is collinear and fixed. Open shells with no net spin were tried only on dangling bonds in a covalent crystal, or where some moments had turned over by themselves. Holes on separate anions were mostly tried only with parallel spins, so their net spin is undecided.", "known_error": "Against 60 measured levels of pairs, most of them in Si and none a deep one in an oxide, this method's HSE06 missed by 0.09 eV on average and by at most 0.42, so close levels or spins may be in the wrong order, and 14 of the 60 came out metastable or at or beyond a band's edge. Against 18 measured binding energies HSE06 missed by 0.21 eV on average and by at most 0.74, nearly always binding too strongly. Other functionals' values weren't checked against measurements. Levels in wide-gap oxides and nitrides are probably less sure, since they move with the share of exact exchange. The large cell moved about 95% of r²SCAN's levels and bindings by 0.09 eV or less, though it tends to move a layered host's further. Searching 61 defects again, with three times the random moves, found a lower state in HSE06 for 5 of them, by 0.2 to 0.5 eV, and at 7 of 183 stable charges.", "definitions": "The two parts are nearest neighbours of their kinds of site, and an interstitial lies beside its partner or on an atom beside it. A binding energy is the separate parts' energy less the pair's, so it's positive where they attract. At a fixed charge the parts share it in the cheapest way that their counted states allow, which may leave a hole (h⁺) or an electron (e⁻) to the crystal. At a given Fermi level each has its own stable charge, and electrons come and go at that level. A neutral defect is the lowest of its neutral state and its charged ones with their carriers given to the crystal, at the band's edge or self-trapped. Each charge has the lowest sites, shape and spin that were found for it, so a level may join states on unlike sites. Levels are thermodynamic. Stable charges, structures and unlabelled values are HSE06's. A level at or just beyond an edge is of a localised state, and may lie inside the real gap, above all where HSE06's is too narrow. Another functional's values are for the same charges, from its own valence band, and may lie outside its own gap. They're left out where no such state was obtained in it, or its lowest isn't counted. A state isn't counted if a carrier has over 30% of its weight spread on the far half of the atoms, so shallow, hydrogen-like levels are missing, and such a donor or acceptor shows as charged across the gap. Nor is one in which the host breaks down at an extreme charge, by joining its anions with more holes than the parts bring or by further atoms leaving their sites, though most that have a milder charge's shape do count, as do most pairs with v_O at +2. Such states weren't searched in full. A state's energy is its cell's less the perfect cell's, with its electrons exchanged at the valence band's top and no reservoir for its atoms. Its nearest atoms are in Å from its middle. An atom's moment is the spin in its share of the cell, which can be a neighbour's dangling bond's. A small v is a vacancy.", "notes_with_values_in_HSE06_unless_they_name_another_method": [], "band_gap_eV": {"HSE06": 1.35, "r2SCAN": 1.03}, "binding_energies": {"at_fixed_charge": [{"reaction": "Be_In(-1) + P_In(+2) → Be_In–P_In(+1)", "binding_eV": {"HSE06": 0.49, "r2SCAN": 0.47, "r2SCAN_in_the_large_cell": 0.47}}, {"reaction": "Be_In(-1) + P_In(+1) → Be_In–P_In(0)", "binding_eV": {"HSE06": 0.34, "r2SCAN": 0.33, "r2SCAN_in_the_large_cell": 0.33}}, {"reaction": "Be_In(-1) + P_In(0) → Be_In–P_In(-1)", "binding_eV": {"HSE06": 0.17, "r2SCAN": 0.14, "r2SCAN_in_the_large_cell": 0.15}}], "by_fermi_level_in_HSE06": [{"fermi_level": "the valence band's top", "reaction": "Be_In(-1) + P_In(+2) → Be_In–P_In(+1)", "binding_eV": {"HSE06": 0.49}}, {"fermi_level": "mid-gap", "reaction": "Be_In(-1) + P_In(+2) → Be_In–P_In(+1)", "binding_eV": {"HSE06": 0.49}}, {"fermi_level": "the conduction band's bottom", "reaction": "Be_In(-1) + P_In(0) → Be_In–P_In(-1)", "binding_eV": {"HSE06": 0.17}}], "between_neutral_defects_in_HSE06": {"binding_eV": {"HSE06": 1.43}, "with_their_carriers_in_the_crystal": ["Be_In(-1)"]}, "further_apart_in_r2SCAN": {"charge": 1, "about": "Some pairings beyond nearest neighbours, on the nearest pair's kinds of site, each relaxed once at its spin, with no search. A negative energy means that it's bound more strongly.", "pairings": [{"sites_apart_Å": 5.91, "energy_above_the_nearest_pair_eV": {"r2SCAN": 0.02}}]}}, "stable_charges_in_HSE06": [1, 0, -1], "charge_transition_levels": [{"transition": "(+1/0)", "above_valence_band_eV": {"HSE06": 1.14, "r2SCAN": 0.84, "r2SCAN_in_the_large_cell": 0.84}, "below_conduction_band_in_HSE06_eV": 0.21}, {"transition": "(0/-1)", "above_valence_band_eV": {"HSE06": 1.25, "r2SCAN": 1.03, "r2SCAN_in_the_large_cell": 1.02}, "below_conduction_band_in_HSE06_eV": 0.1}], "parts_alone": {"Be_In": {"stable_charges_in_HSE06": [-1], "charge_transition_levels": []}, "P_In": {"stable_charges_in_HSE06": [2, 1, 0], "charge_transition_levels": [{"transition": "(+2/+1)", "above_valence_band_eV": {"HSE06": 0.99, "r2SCAN": 0.7, "r2SCAN_in_the_large_cell": 0.7}, "below_conduction_band_in_HSE06_eV": 0.36}, {"transition": "(+1/0)", "above_valence_band_eV": {"HSE06": 1.08, "r2SCAN": 0.84, "r2SCAN_in_the_large_cell": 0.84}, "below_conduction_band_in_HSE06_eV": 0.27}]}}, "states": [{"method": "HSE06, with r²SCAN's change to the finer mesh in its energy", "charge": 1, "stable_for_fermi_levels_eV": [0.0, 1.14], "net_spin_μB": 0, "structure": "One Be lies on a 4-fold site of In, with 4 P at 2.21 to 2.53 Å. One P lies on a 4-fold site of In, with 4 P at 2.26 to 2.27 Å. Those two atoms are 4.13 Å apart.", "energy_eV": {"HSE06": 10356.138}, "of_which_Kumagai_Oba_correction_eV": 0.009, "nearest_atoms": ["Be -1.46 0.07 1.46", "P 1.46 -0.07 -1.46", "P -0.15 1.26 2.78", "P -2.78 1.26 0.15", "P 2.79 1.25 -0.20", "P 0.20 1.25 -2.79", "P -2.71 -1.35 2.71", "P 0.08 -1.22 -0.08", "P 2.78 -1.36 -2.78"]}, {"method": "HSE06, with r²SCAN's change to the finer mesh in its energy", "charge": 0, "stable_for_fermi_levels_eV": [1.14, 1.25], "net_spin_μB": 1, "structure": "One P lies on a 4-fold site of In, with 4 P at 2.27 to 2.71 Å. One Be lies on a 4-fold site of In, with 4 P at 2.23 to 2.33 Å. Those two atoms are 3.98 Å apart. Its largest moments, in μB, are 0.38 on P and 0.19 on P.", "energy_eV": {"HSE06": 10357.276}, "of_which_Kumagai_Oba_correction_eV": 0, "nearest_atoms": ["P 0.03 1.41 1.41", "Be -0.03 -1.41 -1.41", "P -1.27 -2.74 -0.11", "P -1.27 -0.11 -2.74", "P 1.35 -2.67 -2.68", "P -1.30 0.19 2.78", "P -1.30 2.78 0.19", "P 1.16 0.01 0.00", "P 1.50 3.03 3.01"], "next_state_found": {"method": "HSE06, with r²SCAN's change to the finer mesh in its energy", "higher_by_eV": {"HSE06": 0.06}, "net_spin_μB": 1, "structure": "One P lies on a 4-fold site of In, with 4 P at 2.27 to 2.80 Å. One Be lies on a 4-fold site of In, with 4 P at 2.24 to 2.25 Å. Those two atoms are 4.27 Å apart. Its largest moments, in μB, are 0.49 on P and 0.12 on P."}}, {"method": "HSE06, with r²SCAN's change to the finer mesh in its energy", "charge": -1, "stable_for_fermi_levels_eV": [1.25, 1.35], "net_spin_μB": 0, "structure": "One P lies 0.34 Å from a 4-fold site of In, with 4 P at 2.29 to 2.93 Å. One Be lies on a 4-fold site of In, with 4 P at 2.23 to 2.24 Å. Those two atoms are 3.94 Å apart.", "energy_eV": {"HSE06": 10358.53}, "of_which_Kumagai_Oba_correction_eV": 0.157, "nearest_atoms": ["P 0.04 1.39 1.40", "Be -0.04 -1.39 -1.40", "P 1.10 -0.03 -0.05", "P 1.33 -2.64 -2.65", "P -1.31 -2.68 -0.07", "P -1.30 -0.06 -2.69", "P -1.34 0.22 2.80", "P -1.33 2.81 0.22", "P 1.49 3.21 3.18"], "next_state_found": {"method": "HSE06, with r²SCAN's change to the finer mesh in its energy", "higher_by_eV": {"HSE06": 0.12}, "net_spin_μB": 0, "structure": "One P lies between the sites, with 3 P at 2.25 to 2.26 Å. One Be lies on a 4-fold site of In, with 4 P at 2.26 to 2.28 Å. A 4-fold site of In is empty, 1.33 Å from the P and 5.92 Å from the Be. Those two atoms are 5.25 Å apart."}}], "search": {"charges_tried": [-3, -2, -1, 0, 1, 2, 3], "r2SCAN_relaxations_in_the_small_cell": 392, "r2SCAN_relaxations_in_the_main_cell": 47, "HSE06_relaxations": 9}, "host_crystal": {"lattice": "relaxed in r²SCAN", "primitive_cell_Å": ["2.9536 -2.9536 0.0000", "-2.9536 0.0000 -2.9536", "2.9536 2.9536 0.0000"], "atoms_Å": ["In 0.0000 0.0000 0.0000", "P 1.4768 -1.4768 -1.4768"], "static_permittivity_in_r2SCAN_xx_yy_zz": [12.7, 12.7, 12.7], "supercells": {"small": {"atoms": 64, "nearest_image_Å": 11.8}, "main": {"atoms": 216, "nearest_image_Å": 17.7, "matrix": [[-3, -6, -3], [-3, 0, 3], [-3, 0, -3]], "k_point": [0.23, -0.23, -0.25]}, "large": {"atoms": 512, "nearest_image_Å": 23.6}}}, "run_times": ["search of many r²SCAN relaxations, four at a time, in the small cell, 11 runs (64 atoms): 1,068 to 2,187 s each on 16 vCPUs (AMD EPYC).", "r²SCAN relaxation, in the main cell, 49 runs: 4 to 21 s each on one H100.", "HSE06 band edges, in the primitive cell (2 atoms): 10 s on 32 vCPUs (AMD EPYC).", "r²SCAN band edges, in the primitive cell, 2 runs (2 atoms): 5 to 24 s each on 32 vCPUs (AMD EPYC).", "HSE06 relaxation, in the main cell, 10 runs: 12 to 39 s each on one H100.", "r²SCAN single point, in the main cell on 2×2×2 k-points, 24 runs: 8 to 15 s each on one H100.", "r²SCAN single point, in the main cell, 5 runs: 4 to 6 s each on one H100.", "r²SCAN relaxation, in the large cell, 4 runs: 12 to 41 s each on one H100."]}